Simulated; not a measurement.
{"formula": "YAu2Al", "space_group": "R-3m", "property": "Mössbauer parameters", "of": {"nucleus": "197Au"}, "method": {"name": "r²SCAN", "program": "dft", "known_error": "Those of linear gold(I) were 11 to 38% too small, and those of square-planar gold(III) up to 1.9 mm/s off, most of all where the measured one is near zero."}, "notes": ["Spin–orbit coupling is left out, which can move the gradients at and beside Au. In our tests it moved some heavy elements' by next to nothing, and Bi's in Bi₂Se₃ by over half.", "The line was fitted to shifts from −1.47 to +2.45 mm/s, so one outside that range may be further off."], "values": {"sites": {"Au": {"isomer_shift_mm_per_s": null, "quadrupole_splitting_mm_per_s": 1.64, "Vzz_1e21_V_per_m2": 15.4, "asymmetry": 0, "Vzz_axis": "along c"}}}, "structure": {"cell": {"a": 4.484, "c": 13.951}, "sites": [["Y", "3a", 0, 0, 0], ["Au", "6c", 0, 0, 0.2197], ["Al", "3b", 0, 0, 0.5]], "relaxed_in": "r²SCAN", "starting_structure": "a calculated one from the Alexandria database"}, "ground_state": {"method": "r²SCAN", "program": "dft", "energy_above_hull_meV_per_atom": 71, "magnetic_order": "none"}, "notes_on_the_results": {"notes": ["The parameters are for atoms at rest. Velocities are for the γ ray of 77.3 keV. The splitting has the sign of eQVzz, for the ground level's tabulated quadrupole moment Q of +547 mb (Stone, IAEA, INDC(NDS)-0833, 2021).", "At Au the isomer shift comes out as +4.99 mm/s.", "By Löwdin's projections in the DFT code, Au's d orbitals hold 9.60 electrons, and dxy + dx²−y² − (dxz + dyz)/2 − dz² is −0.03, with z along the axis of Vzz. These counts move charge from anions to cations, so they compare only between sites with like neighbours, and to about 0.03 electron. A positive imbalance makes Vzz more positive, but uneven p orbitals, which aren't counted, often outweigh it.", "The isomer shift is against a source in Pt, from the density at the nucleus by a straight line that is fitted to the measured shifts of 12 sites. It misses those by nearly a fifth of their range, so the shift isn't given as a value.", "The remaining notes are on the crystal's structure and ground state.", "Another structure of this formula, one from Alexandria in space group P6_3/mmc, lies 55 meV per atom below the crystal."]}, "run_times": {"this_property": ["r²SCAN single point with electric field gradients (4 atoms, 12,800 k-points): 44 s on 4 vCPUs (Intel Xeon).", "r²SCAN single point with electric field gradients on a coarser k-mesh as a check (4 atoms, 5,400 k-points): 31 s on 4 vCPUs (Intel Xeon).", "r²SCAN single point (4 atoms, 2,700 k-points): 33 s on 4 vCPUs (Intel Xeon).", "Together these used 7.2 vCPU-minutes."]}}